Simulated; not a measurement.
{"material": "amorphous Co₇₇P₂₃", "nominal_atomic_percent": {"Co": 77.0, "P": 23.0}, "how_its_cells_were_made": "The learned potential PET-OMat-S 1.0 cooled 4 melts of about 100 atoms (starting temperature 1600 to 1700 K) at 17 to 18 K/ps, with its pressure corrected to DFT's, to 45% of their starting temperature, and then to 300 K in a few ps. VASP, in r²SCAN at one k-point, with collinear spin from a ferromagnetic start, then relaxed each glass's atoms and volume at 0 K. So fast a quench leaves more disorder than a real glass has, and the composition may really crystallise or unmix.", "cell": "Number 4 of 4. One cell's values scatter about the glass's.", "atoms_in_the_cell": {"Co": 77, "P": 23}, "structure": {"method": "A learned potential's quench, relaxed in r²SCAN by VASP.", "cubic_cell_side_angstrom": 10.293, "positions_angstrom": {"Co": [[9.69, 7.93, 7.13], [10.14, 5.72, 6.14], [1.4, 9.65, 2.29], [1.75, 1.44, 1.01], [5.72, 1.13, 3.9], [1.65, 4.35, 6.96], [10.28, 10.18, 4.56], [5.32, 2.49, 1.51], [6.89, 1.21, 10.29], [6.72, 4.58, 1.75], [5.7, 6.46, 3.08], [5.24, 7.56, 9.25], [5.79, 3.69, 8.0], [7.98, 5.27, 9.98], [3.97, 4.14, 5.98], [8.94, 4.1, 2.92], [2.07, 3.68, 4.57], [8.41, 8.59, 4.97], [4.23, 1.82, 8.5], [0.64, 7.74, 4.99], [10.27, 0.72, 8.21], [1.78, 1.33, 3.65], [3.5, 5.51, 3.71], [1.45, 1.69, 6.05], [7.5, 2.34, 2.41], [7.77, 6.51, 5.95], [4.6, 9.99, 9.53], [7.31, 5.07, 4.18], [8.06, 9.43, 0.94], [4.02, 6.86, 1.34], [7.03, 8.34, 2.97], [2.17, 5.13, 1.66], [5.78, 8.74, 4.96], [6.48, 6.03, 7.87], [1.62, 6.9, 7.32], [5.39, 8.89, 1.23], [7.93, 7.67, 9.24], [9.81, 0.81, 1.95], [3.76, 0.48, 2.44], [2.99, 9.11, 0.73], [5.34, 3.74, 3.76], [3.92, 5.99, 7.73], [4.21, 8.53, 3.25], [7.99, 0.18, 3.52], [2.17, 7.37, 3.04], [5.29, 2.1, 6.06], [3.7, 0.14, 5.14], [5.27, 5.2, 9.97], [5.3, 6.11, 5.41], [5.25, 10.11, 7.19], [8.34, 6.26, 2.29], [3.14, 2.98, 2.51], [1.98, 5.27, 9.32], [3.26, 7.72, 5.47], [7.11, 0.32, 5.78], [0.69, 3.2, 2.47], [7.1, 8.43, 7.08], [1.43, 7.28, 0.89], [0.02, 6.9, 9.28], [1.44, 9.55, 6.58], [8.31, 2.51, 8.6], [3.29, 8.57, 8.03], [0.25, 9.44, 0.2], [10.11, 3.66, 5.02], [1.69, 2.6, 8.72], [7.87, 0.1, 8.26], [2.16, 0.25, 9.16], [7.51, 2.65, 4.72], [9.21, 1.66, 6.05], [9.63, 8.48, 2.75], [10.15, 5.31, 0.96], [10.05, 4.44, 8.84], [3.34, 3.4, 0.11], [8.33, 4.12, 6.77], [9.0, 3.11, 0.63], [0.66, 5.52, 3.56], [6.6, 6.91, 0.83]], "P": [[3.53, 3.88, 8.24], [3.16, 0.5, 7.22], [3.1, 7.06, 9.62], [9.12, 0.92, 10.1], [6.39, 0.38, 1.98], [4.45, 4.65, 1.73], [1.02, 8.71, 8.56], [8.73, 6.06, 7.92], [1.07, 3.56, 0.3], [3.83, 1.32, 0.37], [5.04, 7.76, 6.88], [2.04, 9.34, 4.34], [9.23, 7.52, 0.75], [6.27, 4.24, 5.95], [6.39, 1.6, 7.9], [9.19, 9.91, 6.54], [9.12, 6.63, 4.23], [3.74, 2.21, 4.45], [10.27, 2.91, 7.37], [9.57, 1.88, 3.84], [6.76, 3.41, 10.11], [2.05, 5.86, 5.37], [6.6, 9.28, 9.56]]}}, "density": {"method": "The volume that VASP's r²SCAN gave after the learned potential's quench.", "known_error": "Against 31 measured amorphous metals it was 3% high on average, and its root-mean-square error in a change was 9%.", "g_per_cm3": 7.99}}